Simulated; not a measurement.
{"series": "Core levels of the products of the adsorption of the dimethylaminosilanes on bare CoSi₂(111), ending in a Si–Co–Si trilayer", "what_changes": "the number of amino groups", "about": "These values are gathered from the members' own records, and the series may have further members that aren't given here. A pair of members is compared in the methods that have both. The methods disagree on it if two put it in opposite orders, each by more than any stated margin, and it's otherwise too close to tell if one is within that margin. Signs are counted likewise. A percentage is null where the mean size is within the margin. Agreement between methods doesn't show that they're right.", "quantities": [{"quantity": "Si 2p3/2 binding energy from the Fermi level, in eV", "methods_and_checks": ["Plane-wave PAW DFT in VASP 6.6.1, as the difference of total energies with and without a core hole, corrected on a surface for the hole's periodic images. Each functional takes the same structure, which r²SCAN+rVV10 in our DFT code relaxed, mostly from a learned potential's proposal. Each element's binding energies are tied to one measured line, so the functionals' agreement on their size shows little, and it's their changes between members that test them. The runs have a frozen core, and on our test molecules r²SCAN's 2p shifts of Al, Si, P and S were on average 6 to 7% larger than all-electron PySCF's, by up to 0.6 eV, and some metals' were off by as large a share or more. A small shift whose initial- and final-state parts nearly cancel can be off by a larger one. A member with unlike atoms of an element gives the sort that its note names. Unless the quantity names an element, that atom can be of another element from one member to the next, as the one that binds comes first. Outside metals each face has its own zero, its vacuum level, so a change of binding energy between faces includes that of their potentials, and spectra wouldn't show it as it stands. Members can differ in their site and coverage, and their own records have the known errors."], "members": [{"member": "SiH4", "note": "2p3/2 of Si in SiH3, bonded to 3 H, and to Co of the surface; its sort is unchecked against measurements", "r²SCAN": 99.12, "RPBE": 99.22, "PBEsol": 99.25}, {"member": "SiH3(NMe2)", "note": "2p3/2 of Si in C2H8NSi, bonded to 2 H and N, and to Co of the surface; its sort is unchecked against measurements", "r²SCAN": 100.16, "RPBE": 100.2, "PBEsol": 100.21}, {"member": "SiH(NMe2)3", "note": "2p3/2 of Si in C6H18N3Si, bonded to 3 N, and to Co of the surface; its sort is unchecked against measurements", "r²SCAN": 101.35, "RPBE": 101.32, "PBEsol": 101.32}], "agreement": {"margin": 0.1, "all methods": {"on_each_member's_sign": {"agree": 3, "disagree": 0}, "on_each_pair's_order": {"agree": 3, "disagree": 0}}, "RPBE against r²SCAN": {"on_each_member's_sign": {"agree": 3, "disagree": 0}, "on_each_pair's_order": {"agree": 3, "disagree": 0}, "mean_difference": 0.0367, "mean_absolute_difference_as_percent_of_the_mean_size": 0.1, "mean_absolute_difference_in_changes_between_members_as_percent_of_their_mean_size": 5.8}, "PBEsol against r²SCAN": {"on_each_member's_sign": {"agree": 3, "disagree": 0}, "on_each_pair's_order": {"agree": 3, "disagree": 0}, "mean_difference": 0.05, "mean_absolute_difference_as_percent_of_the_mean_size": 0.1, "mean_absolute_difference_in_changes_between_members_as_percent_of_their_mean_size": 7.2}}}, {"quantity": "shift of the named atom's line from the free molecule's, in eV", "methods_and_checks": ["Plane-wave PAW DFT in VASP 6.6.1, as the difference of total energies with and without a core hole, corrected on a surface for the hole's periodic images. Each functional takes the same structure, which r²SCAN+rVV10 in our DFT code relaxed, mostly from a learned potential's proposal. Each element's binding energies are tied to one measured line, so the functionals' agreement on their size shows little, and it's their changes between members that test them. The runs have a frozen core, and on our test molecules r²SCAN's 2p shifts of Al, Si, P and S were on average 6 to 7% larger than all-electron PySCF's, by up to 0.6 eV, and some metals' were off by as large a share or more. A small shift whose initial- and final-state parts nearly cancel can be off by a larger one. A member with unlike atoms of an element gives the sort that its note names. Unless the quantity names an element, that atom can be of another element from one member to the next, as the one that binds comes first. Outside metals each face has its own zero, its vacuum level, so a change of binding energy between faces includes that of their potentials, and spectra wouldn't show it as it stands. Members can differ in their site and coverage, and their own records have the known errors."], "members": [{"member": "SiH4", "note": "2p3/2 of Si in SiH3, bonded to 3 H, and to Co of the surface; counted from free SiH4's Si bonded to 4 H; its sort is unchecked against measurements", "r²SCAN": -2.69, "RPBE": -2.82, "PBEsol": -2.65}, {"member": "SiH3(NMe2)", "note": "2p3/2 of Si in C2H8NSi, bonded to 2 H and N, and to Co of the surface; counted from free SiH3(NMe2)'s Si bonded to 3 H and N; its sort is unchecked against measurements", "r²SCAN": -1.26, "RPBE": -1.4, "PBEsol": -1.27}, {"member": "SiH(NMe2)3", "note": "2p3/2 of Si in C6H18N3Si, bonded to 3 N, and to Co of the surface; counted from free SiH(NMe2)3's Si bonded to H and 3 N; its sort is unchecked against measurements", "r²SCAN": 0.48, "RPBE": 0.31, "PBEsol": 0.43}], "agreement": {"margin": 0.1, "all methods": {"on_each_member's_sign": {"agree": 3, "disagree": 0}, "on_each_pair's_order": {"agree": 3, "disagree": 0}}, "RPBE against r²SCAN": {"on_each_member's_sign": {"agree": 3, "disagree": 0}, "on_each_pair's_order": {"agree": 3, "disagree": 0}, "mean_difference": -0.147, "mean_absolute_difference_as_percent_of_the_mean_size": 9.9, "mean_absolute_difference_in_changes_between_members_as_percent_of_their_mean_size": 1.3}, "PBEsol against r²SCAN": {"on_each_member's_sign": {"agree": 3, "disagree": 0}, "on_each_pair's_order": {"agree": 3, "disagree": 0}, "mean_difference": -0.00667, "mean_absolute_difference_as_percent_of_the_mean_size": 2.3, "mean_absolute_difference_in_changes_between_members_as_percent_of_their_mean_size": 2.8}}}, {"quantity": "shift from the substrate's own line, of a surface atom that the species has changed, in eV", "methods_and_checks": ["Plane-wave PAW DFT in VASP 6.6.1, as the difference of total energies with and without a core hole, corrected on a surface for the hole's periodic images. Each functional takes the same structure, which r²SCAN+rVV10 in our DFT code relaxed, mostly from a learned potential's proposal. Each element's binding energies are tied to one measured line, so the functionals' agreement on their size shows little, and it's their changes between members that test them. The runs have a frozen core, and on our test molecules r²SCAN's 2p shifts of Al, Si, P and S were on average 6 to 7% larger than all-electron PySCF's, by up to 0.6 eV, and some metals' were off by as large a share or more. A small shift whose initial- and final-state parts nearly cancel can be off by a larger one. A member with unlike atoms of an element gives the sort that its note names. Unless the quantity names an element, that atom can be of another element from one member to the next, as the one that binds comes first. Outside metals each face has its own zero, its vacuum level, so a change of binding energy between faces includes that of their potentials, and spectra wouldn't show it as it stands. Members can differ in their site and coverage, and their own records have the known errors."], "members": [{"member": "SiH4", "note": "2p3/2 of surface Co bonded to 7 Si, and to Si of the species; its sort is unchecked against measurements", "r²SCAN": 0.0, "RPBE": -0.02, "PBEsol": -0.03}, {"member": "SiH3(NMe2)", "note": "2p3/2 of surface Co bonded to 7 Si, and to Si of the species; its sort is unchecked against measurements", "r²SCAN": 0.23, "RPBE": 0.2, "PBEsol": 0.19}, {"member": "SiH(NMe2)3", "note": "2p3/2 of surface Co bonded to 7 Si, and to Si of the species; its sort is unchecked against measurements", "r²SCAN": 0.34, "RPBE": 0.3, "PBEsol": 0.29}], "agreement": {"margin": 0.1, "all methods": {"on_each_member's_sign": {"agree": 2, "disagree": 0, "too_close_to_tell": 1}, "on_each_pair's_order": {"agree": 2, "disagree": 0, "too_close_to_tell": 1}}, "RPBE against r²SCAN": {"on_each_member's_sign": {"agree": 2, "disagree": 0, "too_close_to_tell": 1}, "on_each_pair's_order": {"agree": 2, "disagree": 0, "too_close_to_tell": 1}, "mean_difference": -0.03, "mean_absolute_difference_as_percent_of_the_mean_size": 15.8, "mean_absolute_difference_in_changes_between_members_as_percent_of_their_mean_size": 5.9}, "PBEsol against r²SCAN": {"on_each_member's_sign": {"agree": 2, "disagree": 0, "too_close_to_tell": 1}, "on_each_pair's_order": {"agree": 2, "disagree": 0, "too_close_to_tell": 1}, "mean_difference": -0.04, "mean_absolute_difference_as_percent_of_the_mean_size": 21.1, "mean_absolute_difference_in_changes_between_members_as_percent_of_their_mean_size": 5.9}}}, {"quantity": "N 1s binding energy from the Fermi level, in eV", "methods_and_checks": ["Plane-wave PAW DFT in VASP 6.6.1, as the difference of total energies with and without a core hole, corrected on a surface for the hole's periodic images. Each functional takes the same structure, which r²SCAN+rVV10 in our DFT code relaxed, mostly from a learned potential's proposal. Each element's binding energies are tied to one measured line, so the functionals' agreement on their size shows little, and it's their changes between members that test them. The runs have a frozen core, and on our test molecules r²SCAN's 2p shifts of Al, Si, P and S were on average 6 to 7% larger than all-electron PySCF's, by up to 0.6 eV, and some metals' were off by as large a share or more. A small shift whose initial- and final-state parts nearly cancel can be off by a larger one. A member with unlike atoms of an element gives the sort that its note names. Unless the quantity names an element, that atom can be of another element from one member to the next, as the one that binds comes first. Outside metals each face has its own zero, its vacuum level, so a change of binding energy between faces includes that of their potentials, and spectra wouldn't show it as it stands. Members can differ in their site and coverage, and their own records have the known errors."], "members": [{"member": "SiH3(NMe2)", "note": "1s of N in C2H8NSi, bonded to 2 C and Si, and to Si of the surface; its sort is unchecked against measurements", "r²SCAN": 399.32, "RPBE": 399.36, "PBEsol": 399.48}, {"member": "SiH(NMe2)3", "note": "1s of N in C6H18N3Si, bonded to 2 C and Si, and to Si of the surface; its sort is unchecked against measurements", "r²SCAN": 399.61, "RPBE": 399.61, "PBEsol": 399.75}], "agreement": {"margin": 0.1, "all methods": {"on_each_member's_sign": {"agree": 2, "disagree": 0}, "on_each_pair's_order": {"agree": 1, "disagree": 0}}, "RPBE against r²SCAN": {"on_each_member's_sign": {"agree": 2, "disagree": 0}, "on_each_pair's_order": {"agree": 1, "disagree": 0}, "mean_difference": 0.02, "mean_absolute_difference_as_percent_of_the_mean_size": 0.0, "mean_absolute_difference_in_changes_between_members_as_percent_of_their_mean_size": 13.8}, "PBEsol against r²SCAN": {"on_each_member's_sign": {"agree": 2, "disagree": 0}, "on_each_pair's_order": {"agree": 1, "disagree": 0}, "mean_difference": 0.15, "mean_absolute_difference_as_percent_of_the_mean_size": 0.0, "mean_absolute_difference_in_changes_between_members_as_percent_of_their_mean_size": 6.9}}}, {"quantity": "C 1s binding energy from the Fermi level, in eV", "methods_and_checks": ["Plane-wave PAW DFT in VASP 6.6.1, as the difference of total energies with and without a core hole, corrected on a surface for the hole's periodic images. Each functional takes the same structure, which r²SCAN+rVV10 in our DFT code relaxed, mostly from a learned potential's proposal. Each element's binding energies are tied to one measured line, so the functionals' agreement on their size shows little, and it's their changes between members that test them. The runs have a frozen core, and on our test molecules r²SCAN's 2p shifts of Al, Si, P and S were on average 6 to 7% larger than all-electron PySCF's, by up to 0.6 eV, and some metals' were off by as large a share or more. A small shift whose initial- and final-state parts nearly cancel can be off by a larger one. A member with unlike atoms of an element gives the sort that its note names. Unless the quantity names an element, that atom can be of another element from one member to the next, as the one that binds comes first. Outside metals each face has its own zero, its vacuum level, so a change of binding energy between faces includes that of their potentials, and spectra wouldn't show it as it stands. Members can differ in their site and coverage, and their own records have the known errors."], "members": [{"member": "SiH3(NMe2)", "note": "1s of C in C2H8NSi, bonded to 3 H and N; its sort is unchecked against measurements", "r²SCAN": 285.61, "RPBE": 285.64, "PBEsol": 285.59}, {"member": "SiH(NMe2)3", "note": "1s of C in C6H18N3Si, bonded to 3 H and N; its sort is unchecked against measurements", "r²SCAN": 285.92, "RPBE": 285.91, "PBEsol": 285.89}], "agreement": {"margin": 0.1, "all methods": {"on_each_member's_sign": {"agree": 2, "disagree": 0}, "on_each_pair's_order": {"agree": 1, "disagree": 0}}, "RPBE against r²SCAN": {"on_each_member's_sign": {"agree": 2, "disagree": 0}, "on_each_pair's_order": {"agree": 1, "disagree": 0}, "mean_difference": 0.01, "mean_absolute_difference_as_percent_of_the_mean_size": 0.0, "mean_absolute_difference_in_changes_between_members_as_percent_of_their_mean_size": 12.9}, "PBEsol against r²SCAN": {"on_each_member's_sign": {"agree": 2, "disagree": 0}, "on_each_pair's_order": {"agree": 1, "disagree": 0}, "mean_difference": -0.025, "mean_absolute_difference_as_percent_of_the_mean_size": 0.0, "mean_absolute_difference_in_changes_between_members_as_percent_of_their_mean_size": 3.2}}}]}